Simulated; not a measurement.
{"material": "amorphous SiO₂/largely crystalline HfO₂ with an oxide layer of 75% Ba and 25% Ta", "family": "dipole layers between amorphous silica and largely crystalline hafnia", "design": {"dopant": "Ta", "codopant": "Ba", "share": 75}, "added_cations_1e14_per_cm2": {"Ba": 5.44, "Ta": 1.81}, "method": "Learned potentials made this structure. NEP89 quenched the two films, and PET-MAD relaxed them, and then, with every mass set to 25 u, melted the middle of the stack at 5000 K, held it at 3200 K for 4.5 ps, cooled it to 1400 K in 9 ps and then to 100 K, and relaxed it. r²SCAN at 500 eV (PAW, Γ point, dipole correction) then relaxed it for up to 12 steps, towards 0.12 eV/Å. Atoms tagged 0 stayed where the potentials put them, and those tagged 2 moved as one body. The undoped stacks' and crystalline oxides' values were calculated beforehand in the DFT code, with the same PAW files. A threshold shift is the vacuum step of a blank, which is the same stack with a layer of HfO₂, less this stack's.", "check_against_measurements": "This method missed its check: for six elements, differences between mean shifts were 0.32 V off, where 0.25 was allowed and predicting no change gives 0.44. That supports a large change's direction, and not its size. The other quantities are unchecked. No measured shift was compared for Ba.", "limits": "There is no silicon channel, gate metal or fixed charge, and the layer was put at the interface by hand. The potentials have no explicit long-range electrostatics. PET-MAD's energies favour large dipoles more than r²SCAN's do, so it probably exaggerates differences between layers. The slab's free faces can set its gap. The melt's height is fixed by an assumed volume for each oxide, which the added thickness mostly repeats.", "note": "This is one small glass. Its step scatters from glass to glass by 0.6 to 1.2 V, depending on the layer, so only the mean of many is a prediction. A state's shares are as the DFT code divides it among the atoms, and another division would give other shares.", "zero_of_the_shifts": "The blank only adds HfO₂ to HfO₂, which should shift nothing, yet its vacuum step lies 0.26 ± 0.05 V from that of the stack with no layer, for an unknown cause. So the zero of these shifts is unsure by about that much, and those from the blank were mostly more negative than the measured ones.", "threshold_shift_of_all_cells_V": {"mean": -1.09, "standard_error": 0.079, "cells": 127, "mean_from_the_stack_with_no_layer": -0.825}, "r2SCAN": {"vacuum_step_hafnia_less_silica_eV": -0.451, "slab_gap_eV": 3.766, "highest_filled_state_shares": {"O": 0.94, "Si": 0.02, "Hf": 0.01, "Ba": 0.03, "Ta": 0.0}, "lowest_empty_state_shares": {"O": 0.58, "Si": 0.39, "Hf": 0.0, "Ba": 0.02, "Ta": 0.0}, "threshold_shift_V": -1.193, "largest_force_left_eV_per_angstrom": 0.116, "dopants": {"Ba": {"effective_coordination_number": 5.23, "oxygen_bond_angstrom": 2.678, "share_of_its_oxygens_on_Si": 0.52, "share_of_its_oxygens_on_Hf": 0.48}, "Ta": {"effective_coordination_number": 5.23, "oxygen_bond_angstrom": 1.951, "share_of_its_oxygens_on_Si": 0.18, "share_of_its_oxygens_on_Hf": 0.73}}, "Si_O_Si_bridges": 42, "oxygens_on_one_Si": 11, "O_O_bonds": 0}, "structure_from_the_learned_potentials": {"cell_angstrom": [10.5, 10.5, 30.0], "elements": "O O O O O O Si Si Si O O O Si O Si Si Si Si O O O O O Si O O O Si O O Si O O O Si O O O Si O O Si O O O O O Si Si O Si O O O O O Si O O Si O Si O Si Si Si O O Si O O O O Hf Hf O Hf Hf O O Hf O O O Hf O O O O O O O Hf O Hf O O O O O Hf Hf O O O Hf Hf Hf O Hf O Hf O O O Hf O Hf O O O O O Hf O O O O O Hf O O Hf O Hf O O O Hf O O Hf Hf O Ba Ba Ta O O Ba O Ba O Ta O O O O Ba O O Ba O", "tags": "1100110000001101000110000111010110110110110000010000101110000101010101111222211212222121212221212122212221121111211212122121111222121111111122121111111111111111111", "positions_angstrom": [[0.574, 5.614, 12.543], [3.292, 6.571, 11.079], [2.245, 6.961, 6.094], [9.739, 0.756, 5.307], [0.036, 1.329, 10.818], [6.566, 10.225, 10.506], [4.377, 3.445, 6.875], [8.325, 4.834, 6.656], [2.793, 5.748, 7.022], [3.972, 4.904, 6.243], [1.731, 2.239, 8.946], [9.006, 8.667, 5.635], [4.082, 8.927, 16.014], [2.882, 9.928, 16.614], [6.05, 4.673, 8.884], [7.466, 0.291, 11.732], [5.438, 9.182, 6.712], [8.047, 7.608, 6.432], [8.058, 1.578, 7.078], [2.445, 2.081, 11.399], [4.893, 8.431, 12.606], [2.16, 9.079, 7.845], [0.265, 2.458, 6.884], [9.608, 6.411, 8.667], [4.755, 3.789, 8.436], [6.864, 3.934, 10.051], [2.284, 2.072, 20.471], [0.01, 10.275, 11.32], [3.973, 8.956, 6.036], [8.682, 4.656, 12.212], [6.451, 1.424, 6.956], [7.512, 1.923, 11.736], [2.47, 4.307, 13.947], [10.213, 9.863, 7.514], [10.014, 4.996, 11.441], [0.444, 3.861, 10.657], [1.187, 9.284, 5.437], [5.559, 6.087, 9.572], [3.889, 1.338, 11.259], [9.506, 5.06, 7.768], [9.587, 6.073, 10.241], [0.936, 4.766, 13.979], [5.422, 9.258, 8.355], [1.712, 4.614, 7.494], [3.032, 2.526, 6.762], [6.487, 8.022, 6.305], [5.645, 2.652, 6.244], [4.005, 6.427, 9.755], [9.346, 2.083, 6.218], [3.34, 6.514, 8.335], [2.411, 8.58, 6.309], [6.914, 4.845, 7.503], [6.705, 10.343, 13.104], [8.411, 7.38, 8.041], [0.48, 9.403, 9.999], [8.905, 10.07, 11.651], [1.136, 2.428, 10.45], [0.404, 7.352, 8.438], [8.251, 6.157, 5.719], [1.647, 2.975, 7.516], [6.047, 0.08, 6.152], [5.135, 9.842, 13.27], [5.942, 1.275, 8.489], [6.425, 3.147, 11.441], [10.173, 9.781, 5.894], [5.467, 0.012, 9.372], [8.738, 3.546, 5.734], [4.002, 0.272, 10.027], [0.667, 8.96, 8.458], [5.033, 2.413, 10.994], [0.924, 9.975, 12.578], [4.137, 0.548, 12.657], [5.974, 4.249, 17.482], [2.061, 4.436, 23.16], [9.058, 4.43, 23.166], [0.309, 0.295, 22.869], [0.314, 7.02, 24.262], [7.322, 6.427, 20.765], [6.881, 7.453, 18.594], [7.312, 5.546, 22.882], [7.4, 5.808, 17.159], [7.312, 0.296, 22.875], [5.564, 5.876, 24.693], [0.294, 3.017, 22.678], [3.81, 1.767, 24.261], [5.564, 2.032, 20.955], [2.059, 0.627, 24.679], [5.561, 4.891, 21.068], [5.558, 3.064, 24.646], [1.918, 7.354, 20.589], [2.069, 8.32, 24.625], [3.828, 8.269, 22.673], [0.305, 1.768, 24.261], [0.195, 5.238, 19.168], [3.819, 7.022, 24.261], [9.079, 0.193, 21.001], [9.065, 8.317, 24.639], [7.374, 5.111, 19.292], [2.065, 5.88, 24.685], [2.053, 3.067, 24.628], [5.564, 9.682, 23.157], [0.224, 6.31, 20.874], [9.061, 0.622, 24.686], [3.814, 0.296, 22.867], [5.569, 8.318, 24.636], [7.158, 0.816, 20.607], [2.121, 8.788, 19.155], [5.564, 4.431, 23.169], [5.221, 8.879, 17.182], [3.906, 0.946, 20.674], [7.567, 2.448, 19.422], [5.681, 3.635, 19.35], [5.556, 0.622, 24.684], [4.762, 9.854, 14.837], [1.983, 4.862, 21.052], [7.308, 1.768, 24.268], [3.783, 10.161, 19.045], [9.06, 9.681, 23.159], [3.834, 7.556, 19.005], [9.067, 5.874, 24.69], [3.818, 3.018, 22.68], [6.835, 5.733, 15.299], [3.816, 5.544, 22.876], [0.289, 5.997, 17.058], [10.499, 2.58, 19.581], [5.515, 9.938, 21.021], [1.802, 4.653, 17.361], [9.052, 3.065, 24.644], [7.306, 3.015, 22.683], [2.062, 9.686, 23.153], [0.988, 7.679, 17.927], [0.311, 5.543, 22.876], [3.776, 6.16, 20.583], [2.134, 10.038, 21.082], [0.526, 0.885, 20.608], [9.078, 7.383, 20.477], [0.015, 3.456, 14.189], [5.555, 7.38, 20.702], [1.834, 3.739, 19.137], [9.08, 4.815, 21.123], [0.308, 8.267, 22.676], [7.317, 7.022, 24.268], [9.017, 3.85, 19.23], [7.318, 8.266, 22.678], [3.989, 4.951, 15.911], [6.743, 6.518, 12.83], [3.451, 1.183, 17.383], [6.132, 4.04, 12.711], [3.78, 4.644, 19.256], [8.028, 3.416, 14.435], [0.645, 10.218, 19.042], [9.06, 9.085, 18.13], [1.919, 2.06, 17.757], [5.518, 8.71, 19.113], [3.536, 7.554, 15.452], [6.866, 10.16, 18.995], [3.974, 2.037, 15.886], [9.007, 4.431, 17.271], [2.257, 7.732, 13.135], [9.013, 6.988, 16.848], [0.694, 5.95, 15.098], [1.94, 1.686, 14.165], [4.498, 2.032, 18.754]]}, "structure_after_r2SCAN": {"cell_angstrom": [10.5, 10.5, 30.0], "elements": "O O O O O O Si Si Si O O O Si O Si Si Si Si O O O O O Si O O O Si O O Si O O O Si O O O Si O O Si O O O O O Si Si O Si O O O O O Si O O Si O Si O Si Si Si O O Si O O O O Hf Hf O Hf Hf O O Hf O O O Hf O O O O O O O Hf O Hf O O O O O Hf Hf O O O Hf Hf Hf O Hf O Hf O O O Hf O Hf O O O O O Hf O O O O O Hf O O Hf O Hf O O O Hf O O Hf Hf O Ba Ba Ta O O Ba O Ba O Ta O O O O Ba O O Ba O", "tags": "1100110000001101000110000111010110110110110000010000101110000101010101111222211212222121212221212122212221121111211212122121111222121111111122121111111111111111111", "positions_angstrom": [[0.645, 5.66, 12.465], [3.336, 6.638, 11.07], [2.245, 6.961, 6.094], [9.739, 0.756, 5.307], [0.075, 1.338, 10.831], [6.64, 10.227, 10.46], [4.377, 3.445, 6.875], [8.325, 4.834, 6.656], [2.793, 5.748, 7.022], [3.972, 4.904, 6.243], [1.731, 2.239, 8.946], [9.006, 8.667, 5.635], [4.325, 8.84, 15.964], [3.1, 9.784, 16.614], [6.05, 4.673, 8.884], [7.532, 0.32, 11.682], [5.438, 9.182, 6.712], [8.047, 7.608, 6.432], [8.058, 1.578, 7.078], [2.493, 2.101, 11.386], [5.01, 8.465, 12.527], [2.16, 9.079, 7.845], [0.265, 2.458, 6.884], [9.608, 6.411, 8.667], [4.755, 3.789, 8.436], [6.873, 3.962, 10.055], [2.535, 2.086, 20.278], [0.06, 10.284, 11.324], [3.973, 8.956, 6.036], [8.747, 4.628, 12.201], [6.451, 1.424, 6.956], [7.599, 1.945, 11.649], [2.597, 4.31, 13.782], [10.213, 9.863, 7.514], [10.063, 5.003, 11.422], [0.483, 3.87, 10.633], [1.187, 9.284, 5.437], [5.575, 6.107, 9.535], [3.93, 1.343, 11.276], [9.506, 5.06, 7.768], [9.582, 6.072, 10.232], [1.082, 4.821, 13.878], [5.422, 9.258, 8.355], [1.712, 4.614, 7.494], [3.032, 2.526, 6.762], [6.487, 8.022, 6.305], [5.645, 2.652, 6.244], [4.036, 6.487, 9.741], [9.346, 2.083, 6.218], [3.34, 6.514, 8.335], [2.411, 8.58, 6.309], [6.914, 4.845, 7.503], [6.76, 10.432, 13.058], [8.411, 7.38, 8.041], [0.506, 9.414, 9.995], [8.956, 10.068, 11.638], [1.171, 2.434, 10.457], [0.404, 7.352, 8.438], [8.251, 6.157, 5.719], [1.647, 2.975, 7.516], [6.047, 0.08, 6.152], [5.22, 9.862, 13.226], [5.942, 1.275, 8.489], [6.48, 3.152, 11.446], [10.173, 9.781, 5.894], [5.492, 0.009, 9.377], [8.738, 3.546, 5.734], [4.039, 0.268, 10.05], [0.667, 8.96, 8.458], [5.093, 2.398, 11.016], [0.975, 9.999, 12.582], [4.158, 0.543, 12.67], [6.249, 4.213, 17.286], [2.312, 4.467, 22.978], [9.309, 4.461, 22.984], [0.56, 0.325, 22.686], [0.566, 7.05, 24.079], [7.569, 6.45, 20.583], [7.155, 7.459, 18.53], [7.563, 5.576, 22.699], [7.625, 5.853, 17.035], [7.563, 0.327, 22.693], [5.815, 5.907, 24.51], [0.545, 3.047, 22.495], [4.061, 1.797, 24.079], [5.814, 2.056, 20.765], [2.31, 0.657, 24.496], [5.805, 4.907, 20.882], [5.809, 3.095, 24.464], [2.167, 7.372, 20.415], [2.32, 8.35, 24.442], [4.079, 8.299, 22.491], [0.556, 1.799, 24.078], [0.455, 5.226, 18.992], [4.07, 7.052, 24.079], [9.336, 0.208, 20.807], [9.316, 8.348, 24.456], [7.604, 5.105, 19.12], [2.316, 5.91, 24.502], [2.304, 3.097, 24.445], [5.816, 9.712, 22.975], [0.487, 6.32, 20.696], [9.312, 0.652, 24.504], [4.065, 0.327, 22.684], [5.82, 8.349, 24.454], [7.418, 0.84, 20.426], [2.383, 8.796, 18.964], [5.815, 4.461, 22.987], [5.511, 8.82, 17.077], [4.153, 0.974, 20.528], [7.825, 2.455, 19.239], [5.93, 3.641, 19.166], [5.807, 0.652, 24.502], [4.926, 9.828, 14.801], [2.235, 4.871, 20.867], [7.559, 1.798, 24.086], [4.08, 10.163, 18.91], [9.311, 9.711, 22.977], [4.096, 7.56, 18.861], [9.318, 5.905, 24.508], [4.069, 3.048, 22.498], [7.035, 5.784, 15.182], [4.067, 5.574, 22.694], [0.506, 5.992, 16.918], [10.746, 2.578, 19.384], [5.771, 9.957, 20.853], [2.01, 4.599, 17.144], [9.303, 3.095, 24.462], [7.558, 3.045, 22.501], [2.314, 9.716, 22.971], [1.228, 7.646, 17.793], [0.562, 5.573, 22.693], [4.016, 6.155, 20.406], [2.392, 10.06, 20.898], [0.782, 0.89, 20.417], [9.342, 7.389, 20.298], [0.129, 3.55, 14.158], [5.788, 7.407, 20.588], [2.077, 3.736, 18.939], [9.328, 4.834, 20.939], [0.56, 8.298, 22.493], [7.568, 7.052, 24.086], [9.265, 3.864, 19.067], [7.569, 8.296, 22.496], [4.231, 4.866, 15.729], [6.836, 6.525, 12.759], [3.696, 1.125, 17.24], [6.198, 4.024, 12.73], [4.026, 4.656, 19.056], [8.126, 3.414, 14.458], [0.913, 10.228, 18.859], [9.309, 9.099, 18.006], [2.153, 1.998, 17.567], [5.767, 8.731, 19.025], [3.799, 7.475, 15.366], [7.119, 10.184, 18.831], [4.183, 1.941, 15.706], [9.236, 4.464, 17.11], [2.353, 7.788, 13.155], [9.244, 7.005, 16.712], [0.942, 6.056, 14.957], [2.003, 1.756, 14.169], [4.728, 2.048, 18.558]]}, "run_times": ["melt and quench of 2 cells with the learned potential PET-MAD, 64 runs (163 atoms): 2,052 to 5,131 s each on 4 vCPUs (AMD EPYC, Intel Xeon).", "r²SCAN relaxation, 128 runs (163 atoms): 124 to 1,197 s each on 16 vCPUs (AMD EPYC, Intel Xeon).", "HSE06 single point, 4 runs (163 atoms): 412 to 1,347 s each on 16 vCPUs (AMD EPYC, Intel Xeon)."]}